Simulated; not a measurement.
{"formula": "Ga2MoO4(SeO3)2", "space_group": "Pnma", "property": "electric field gradients and quadrupole couplings", "method": {"name": "r²SCAN", "program": "dft", "known_error": "In our tests on 74 crystals, 83 quadrupole couplings of various elements lay typically 10% from the measured ones, and within 25% four times in five, though small ones can be far off."}, "notes": ["The gradients are for atoms at rest. Vzz is the tensor's principal value of largest size. A coupling is the size of eQVzz/h, for the isotope's tabulated quadrupole moment Q (Stone, IAEA, INDC(NDS)-0833, 2021). A site's number counts its element's sites in the structure's order.", "The remaining notes are on the crystal's structure and ground state.", "In a wide-gap oxide of Ti, V, Nb, Ta, Mo or W, the gap in r²SCAN is typically 0 to 15% below the measured edge of absorption, by our tests."], "caution": "Some of these results are doubtful; see the notes after them.", "structure": {"cell": {"a": 8.802, "b": 6.034, "c": 15.056}, "sites": [["Ga", "8d", 0.0025, 0.0061, 0.1478], ["Mo", "4c", 0.333, 0.25, 0.1634], ["Se", "4c", 0.2723, 0.25, 0.4931], ["Se", "4c", 0.3109, 0.25, 0.8076], ["O", "4c", 0.1101, 0.25, 0.7991], ["O", "4c", 0.1314, 0.25, 0.1101], ["O", "4c", 0.4051, 0.25, 0.5813], ["O", "4c", 0.4094, 0.25, 0.28], ["O", "8d", 0.0838, 0.5268, 0.6147], ["O", "8d", 0.1619, 0.5285, 0.9364], ["O", "8d", 0.161, 0.5285, 0.2395]], "relaxed_in": "r²SCAN", "starting_structure": "a measured one from the Crystallography Open Database"}, "values": {"sites": {"Ga": {"Vzz_1e21_V_per_m2": 3.16, "asymmetry": 0.66, "Vzz_axis": "at 83° to its shortest bond (to O)", "isotope": "69Ga", "quadrupole_coupling_size_MHz": 13.1, "highest_NQR_line_MHz": 6.99}, "Mo": {"Vzz_1e21_V_per_m2": -10.7, "asymmetry": 0.66, "isotope": "95Mo", "quadrupole_coupling_size_MHz": 5.72, "highest_NQR_line_MHz": 1.6}, "Se1": {"Vzz_1e21_V_per_m2": -38.7, "asymmetry": 0.08}, "Se2": {"Vzz_1e21_V_per_m2": -36.9, "asymmetry": 0.15}, "O1": {"Vzz_1e21_V_per_m2": 12.7, "asymmetry": 0.69, "isotope": "17O", "quadrupole_coupling_size_MHz": 7.86, "highest_NQR_line_MHz": 2.19}, "O2": {"Vzz_1e21_V_per_m2": -6.02, "asymmetry": 0.24, "isotope": "17O", "quadrupole_coupling_size_MHz": 3.73, "highest_NQR_line_MHz": 1.11}, "O3": {"Vzz_1e21_V_per_m2": 13.5, "asymmetry": 0.93, "isotope": "17O", "quadrupole_coupling_size_MHz": 8.37, "highest_NQR_line_MHz": 2.24}, "O4": {"Vzz_1e21_V_per_m2": -6.96, "asymmetry": 0.41, "isotope": "17O", "quadrupole_coupling_size_MHz": 4.31, "highest_NQR_line_MHz": 1.25}, "O5": {"Vzz_1e21_V_per_m2": 3.73, "asymmetry": 0.66, "isotope": "17O", "quadrupole_coupling_size_MHz": 2.31, "highest_NQR_line_MHz": 0.645}, "O6": {"Vzz_1e21_V_per_m2": 14.1, "asymmetry": 0.24, "isotope": "17O", "quadrupole_coupling_size_MHz": 8.74, "highest_NQR_line_MHz": 2.59}, "O7": {"Vzz_1e21_V_per_m2": 14.4, "asymmetry": 0.6, "isotope": "17O", "quadrupole_coupling_size_MHz": 8.91, "highest_NQR_line_MHz": 2.52}}}, "ground_state": {"method": "r²SCAN", "program": "dft", "energy_above_hull_meV_per_atom": 0, "magnetic_order": "none"}, "notes_on_the_results": {"notes": ["By Löwdin's projections, Ga's p orbital along the axis of Vzz holds 0.42 electrons, and the two across it 0.44 each on average. These counts move charge from anions to cations, so they compare only between sites with like neighbours, and to about 0.03 electron. In our tests an imbalance of under 0.2 electron followed the gradient poorly.", "Where the asymmetry is near 1, Vzz's sign and axis say little."]}, "run_times": {"this_property": ["r²SCAN single point with electric field gradients (60 atoms, 60 k-points): 38 s on 16 vCPUs (AMD EPYC).", "r²SCAN single point (60 atoms, 60 k-points): 60 s on 16 vCPUs (AMD EPYC).", "Together these used 26 vCPU-minutes."]}}